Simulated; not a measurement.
{"material": "amorphous SiO₂/largely crystalline HfO₂ with an oxide layer of 75% Sn and 25% Ti", "family": "dipole layers between amorphous silica and largely crystalline hafnia", "design": {"dopant": "Ti", "codopant": "Sn", "share": 75}, "added_cations_1e14_per_cm2": {"Sn": 5.44, "Ti": 1.81}, "method": "Learned potentials made this structure. NEP89 quenched the two films, and PET-MAD relaxed them, and then, with every mass set to 25 u, melted the middle of the stack at 5000 K, held it at 3200 K for 4.5 ps, cooled it to 1400 K in 9 ps and then to 100 K, and relaxed it. r²SCAN at 500 eV (PAW, Γ point, dipole correction) then relaxed it for up to 12 steps, towards 0.12 eV/Å. Atoms tagged 0 stayed where the potentials put them, and those tagged 2 moved as one body. The undoped stacks' and crystalline oxides' values were calculated beforehand in the DFT code, with the same PAW files. A threshold shift is the vacuum step of a blank, which is the same stack with a layer of HfO₂, less this stack's.", "check_against_measurements": "This method missed its check: for six elements, differences between mean shifts were 0.32 V off, where 0.25 was allowed and predicting no change gives 0.44. That supports a large change's direction, and not its size. The other quantities are unchecked. No measured shift was compared for Sn. Measured with Ti alone, in other stacks: about +0.25 V for 1 nm of its oxide (Maeng et al., Applied Physics Letters 96, 082905, 2010).", "limits": "There is no silicon channel, gate metal or fixed charge, and the layer was put at the interface by hand. The potentials have no explicit long-range electrostatics. PET-MAD's energies favour large dipoles more than r²SCAN's do, so it probably exaggerates differences between layers. The slab's free faces can set its gap. The melt's height is fixed by an assumed volume for each oxide, which the added thickness mostly repeats.", "note": "This is one small glass. Its step scatters from glass to glass by 0.6 to 1.2 V, depending on the layer, so only the mean of many is a prediction. A state's shares are as the DFT code divides it among the atoms, and another division would give other shares.", "zero_of_the_shifts": "The blank only adds HfO₂ to HfO₂, which should shift nothing, yet its vacuum step lies 0.26 ± 0.05 V from that of the stack with no layer, for an unknown cause. So the zero of these shifts is unsure by about that much, and those from the blank were mostly more negative than the measured ones. This layer's mean shift is negative from the blank and positive from the stack with no layer, so the calculation doesn't show which way it moves a threshold.", "threshold_shift_of_all_cells_V": {"mean": -0.177, "standard_error": 0.064, "cells": 120, "mean_from_the_stack_with_no_layer": 0.059}, "r2SCAN": {"vacuum_step_hafnia_less_silica_eV": -0.972, "slab_gap_eV": 2.921, "highest_filled_state_shares": {"O": 0.93, "Si": 0.06, "Hf": 0.0, "Ti": 0.0, "Sn": 0.0}, "lowest_empty_state_shares": {"O": 0.55, "Si": 0.01, "Hf": 0.04, "Ti": 0.02, "Sn": 0.37}, "threshold_shift_V": -0.035, "largest_force_left_eV_per_angstrom": 0.469, "dopants": {"Sn": {"effective_coordination_number": 4.85, "oxygen_bond_angstrom": 2.041, "share_of_its_oxygens_on_Si": 0.18, "share_of_its_oxygens_on_Hf": 0.55}, "Ti": {"effective_coordination_number": 4.56, "oxygen_bond_angstrom": 1.896, "share_of_its_oxygens_on_Si": 0.2, "share_of_its_oxygens_on_Hf": 0.5}}, "Si_O_Si_bridges": 44, "oxygens_on_one_Si": 7, "O_O_bonds": 0}, "structure_from_the_learned_potentials": {"cell_angstrom": [10.5, 10.5, 29.0], "elements": "O Si O Si O O O O O O Si O Si O O O O Si O Si O O O Si O O Si O O O O Si Si Si O O Si O Si O O O O O O O Si Si Si O Si O Si Si O Si O O O O Si O Si Si O O O O O O Si O O Hf O O Hf Hf Hf Hf O Hf O O Hf O Hf Hf Hf Hf O Hf O O O Hf O O Hf Hf O O O O O O O O O O O Hf Hf O O O O O Hf O Hf Hf O Hf Hf O O O Hf O O O O O O O Hf O O O O O O O Ti O Sn O O O O Ti Sn O O O Sn O O O O O O Sn Sn Sn O O", "tags": "011100111010010010100100011001100000111000110001110100000111101111111011211212222112122221111221122112222122121211212221211211122221121111121211111111111111111111111111", "positions_angstrom": [[3.092, 1.121, 7.485], [0.134, 8.616, 11.571], [5.422, 5.699, 9.575], [5.801, 8.903, 10.856], [2.183, 6.984, 5.694], [3.866, 6.94, 7.735], [1.509, 2.2, 9.447], [10.224, 7.976, 10.093], [9.313, 8.529, 15.925], [9.058, 6.115, 8.403], [2.742, 9.985, 10.785], [5.565, 9.463, 7.327], [1.804, 0.98, 8.451], [0.278, 5.528, 10.292], [3.583, 2.873, 5.671], [0.832, 9.074, 6.333], [8.485, 1.284, 10.095], [8.568, 6.41, 6.893], [2.07, 10.135, 9.307], [7.041, 9.083, 7.888], [3.903, 4.361, 7.968], [8.178, 1.257, 12.71], [1.005, 6.893, 8.006], [4.42, 4.039, 6.454], [9.868, 6.897, 6.004], [5.646, 7.536, 11.69], [6.736, 0.51, 12.925], [9.535, 0.22, 5.324], [8.294, 2.97, 7.954], [0.129, 1.769, 11.733], [4.269, 9.474, 10.633], [8.001, 0.454, 5.857], [0.483, 0.132, 6.059], [3.167, 1.306, 5.88], [6.786, 10.088, 5.119], [8.024, 4.979, 6.27], [1.806, 5.213, 11.15], [5.454, 1.489, 12.784], [9.311, 4.967, 11.235], [7.524, 7.674, 7.135], [7.779, 2.079, 5.679], [0.487, 0.898, 7.506], [6.712, 8.81, 9.468], [9.929, 5.08, 12.66], [7.997, 10.326, 7.386], [5.934, 3.531, 6.661], [3.774, 6.914, 6.09], [8.152, 2.786, 9.567], [1.555, 2.138, 11.073], [1.733, 8.979, 11.569], [7.532, 3.424, 6.602], [5.683, 4.781, 12.114], [3.947, 5.738, 8.841], [5.308, 9.598, 5.73], [4.627, 8.132, 5.379], [0.841, 7.464, 6.482], [4.285, 0.281, 5.312], [6.725, 3.435, 10.029], [6.649, 9.934, 11.744], [9.677, 9.903, 11.6], [9.244, 0.941, 11.524], [4.343, 5.45, 5.626], [10.39, 6.702, 9.151], [6.377, 4.917, 10.65], [9.278, 3.607, 10.39], [1.731, 6.004, 12.509], [1.985, 3.647, 11.444], [2.821, 5.769, 10.012], [0.53, 3.325, 18.372], [1.712, 0.873, 5.248], [0.424, 6.357, 13.629], [5.332, 10.197, 18.188], [3.728, 3.13, 21.874], [6.609, 8.396, 18.518], [5.149, 1.384, 20.075], [8.929, 8.376, 23.828], [1.366, 8.445, 18.618], [10.226, 3.125, 23.457], [2.314, 8.377, 22.356], [4.978, 3.125, 23.458], [6.449, 10.125, 22.066], [6.64, 1.371, 18.67], [5.108, 8.404, 19.952], [8.978, 6.624, 21.871], [9.317, 10.141, 19.778], [8.928, 1.378, 23.828], [10.226, 6.624, 23.456], [10.227, 10.124, 23.457], [7.563, 1.375, 22.353], [6.671, 4.961, 18.468], [2.578, 8.362, 20.247], [4.092, 3.116, 19.733], [5.542, 6.624, 18.17], [8.978, 10.124, 21.871], [3.68, 8.378, 23.832], [3.087, 6.875, 15.818], [6.694, 10.312, 14.408], [3.679, 4.882, 23.833], [2.313, 4.878, 22.357], [4.028, 6.673, 19.672], [3.124, 2.608, 18.06], [0.87, 4.876, 23.879], [3.679, 1.378, 23.831], [8.929, 4.877, 23.829], [1.201, 6.627, 22.068], [3.379, 3.517, 14.37], [8.979, 3.126, 21.87], [6.122, 8.374, 23.877], [10.018, 5.805, 14.939], [6.451, 3.125, 22.068], [2.863, 7.076, 18.009], [4.977, 10.124, 23.458], [1.393, 1.281, 18.383], [10.405, 8.376, 20.071], [6.122, 1.375, 23.879], [8.092, 6.852, 18.057], [1.2, 3.126, 22.069], [1.2, 10.127, 22.068], [7.564, 4.875, 22.353], [7.903, 1.353, 20.264], [2.313, 1.377, 22.357], [9.313, 6.67, 19.744], [0.336, 6.618, 18.247], [7.563, 8.376, 22.354], [3.958, 10.175, 19.787], [2.567, 4.917, 19.936], [7.727, 4.835, 16.574], [3.728, 10.127, 21.873], [4.977, 6.625, 23.457], [6.449, 6.625, 22.066], [3.729, 6.628, 21.873], [7.861, 4.916, 20.086], [7.977, 10.135, 18.268], [0.871, 8.376, 23.881], [6.4, 3.278, 14.778], [2.603, 1.388, 20.222], [9.433, 3.151, 19.761], [4.463, 6.144, 14.66], [9.118, 1.393, 15.606], [0.871, 1.375, 23.881], [2.65, 10.086, 18.289], [6.122, 4.874, 23.879], [7.852, 8.354, 20.195], [10.409, 1.387, 19.906], [4.907, 2.527, 14.184], [10.382, 4.959, 20.037], [8.513, 6.678, 15.83], [2.644, 0.984, 11.468], [1.574, 7.041, 14.682], [7.86, 5.654, 10.934], [0.172, 10.061, 18.197], [1.301, 4.996, 18.521], [7.854, 2.846, 16.068], [10.274, 7.661, 12.802], [6.713, 1.15, 16.61], [6.634, 8.803, 16.479], [5.123, 10.123, 16.034], [3.774, 8.734, 15.807], [5.092, 4.928, 19.953], [1.34, 1.616, 16.407], [4.247, 1.331, 15.462], [7.383, 6.918, 14.233], [8.203, 2.841, 18.162], [5.804, 6.384, 13.3], [2.632, 3.007, 16.116], [8.207, 10.144, 16.008], [5.694, 3.186, 18.291], [2.239, 4.893, 16.787]]}, "structure_after_r2SCAN": {"cell_angstrom": [10.5, 10.5, 29.0], "elements": "O Si O Si O O O O O O Si O Si O O O O Si O Si O O O Si O O Si O O O O Si Si Si O O Si O Si O O O O O O O Si Si Si O Si O Si Si O Si O O O O Si O Si Si O O O O O O Si O O Hf O O Hf Hf Hf Hf O Hf O O Hf O Hf Hf Hf Hf O Hf O O O Hf O O Hf Hf O O O O O O O O O O O Hf Hf O O O O O Hf O Hf Hf O Hf Hf O O O Hf O O O O O O O Hf O O O O O O O Ti O Sn O O O O Ti Sn O O O Sn O O O O O O Sn Sn Sn O O", "tags": "011100111010010010100100011001100000111000110001110100000111101111111011211212222112122221111221122112222122121211212221211211122221121111121211111111111111111111111111", "positions_angstrom": [[3.092, 1.121, 7.485], [0.164, 8.762, 11.426], [5.435, 5.745, 9.54], [5.874, 9.032, 10.837], [2.183, 6.984, 5.694], [3.866, 6.94, 7.735], [1.612, 2.261, 9.394], [10.239, 8.057, 9.997], [9.681, 9.454, 15.384], [9.058, 6.115, 8.403], [2.822, 10.03, 10.732], [5.565, 9.463, 7.327], [1.804, 0.98, 8.451], [0.264, 5.62, 10.416], [3.583, 2.873, 5.671], [0.832, 9.074, 6.333], [8.61, 1.317, 9.905], [8.568, 6.41, 6.893], [2.076, 10.142, 9.287], [7.041, 9.083, 7.888], [3.903, 4.361, 7.968], [8.27, 1.602, 12.39], [1.005, 6.893, 8.006], [4.42, 4.039, 6.454], [9.868, 6.897, 6.004], [5.918, 7.728, 11.752], [6.753, 1.036, 12.553], [9.535, 0.22, 5.324], [8.294, 2.97, 7.954], [0.277, 1.762, 11.611], [4.288, 9.402, 10.568], [8.001, 0.454, 5.857], [0.483, 0.132, 6.059], [3.167, 1.306, 5.88], [6.786, 10.088, 5.119], [8.024, 4.979, 6.27], [1.808, 5.269, 11.186], [5.634, 2.187, 12.376], [9.277, 4.924, 11.337], [7.524, 7.674, 7.135], [7.779, 2.079, 5.679], [0.487, 0.898, 7.506], [6.781, 8.858, 9.466], [9.679, 4.862, 12.815], [7.997, 10.326, 7.386], [5.934, 3.531, 6.661], [3.774, 6.914, 6.09], [8.196, 2.84, 9.542], [1.697, 2.195, 11.013], [1.756, 9.096, 11.512], [7.532, 3.424, 6.602], [5.698, 4.976, 12.06], [3.947, 5.738, 8.841], [5.308, 9.598, 5.73], [4.627, 8.132, 5.379], [0.841, 7.464, 6.482], [4.285, 0.281, 5.312], [6.767, 3.49, 10.02], [6.504, 10.335, 11.536], [9.64, 9.986, 11.505], [9.359, 1.052, 11.339], [4.343, 5.45, 5.626], [10.386, 6.705, 9.159], [6.415, 4.987, 10.59], [9.321, 3.669, 10.332], [1.777, 6.031, 12.572], [2.042, 3.706, 11.455], [2.822, 5.79, 10.021], [0.992, 4.329, 17.932], [1.712, 0.873, 5.248], [0.961, 6.999, 13.649], [5.754, 11.238, 17.734], [4.174, 4.151, 21.398], [7.025, 9.396, 18.093], [5.61, 2.404, 19.614], [9.374, 9.397, 23.352], [1.79, 9.456, 18.152], [10.671, 4.146, 22.98], [2.76, 9.399, 21.879], [5.423, 4.147, 22.982], [6.894, 11.147, 21.59], [7.089, 2.4, 18.173], [5.53, 9.437, 19.498], [9.423, 7.646, 21.394], [9.75, 11.159, 19.302], [9.374, 2.399, 23.352], [10.671, 7.646, 22.98], [10.672, 11.146, 22.981], [8.008, 2.397, 21.876], [7.074, 5.978, 18.01], [3.008, 9.38, 19.778], [4.542, 4.115, 19.27], [5.94, 7.641, 17.726], [9.423, 11.145, 21.395], [4.125, 9.4, 23.356], [3.663, 7.767, 15.539], [6.781, 11.052, 14.088], [4.124, 5.903, 23.356], [2.758, 5.9, 21.88], [4.466, 7.682, 19.249], [3.613, 3.513, 17.602], [1.315, 5.897, 23.402], [4.124, 2.4, 23.355], [9.374, 5.898, 23.353], [1.646, 7.649, 21.591], [3.775, 4.424, 13.868], [9.425, 4.147, 21.394], [6.568, 9.396, 23.4], [10.584, 6.5, 14.922], [6.896, 4.146, 21.591], [3.284, 8.045, 17.598], [5.422, 11.146, 22.981], [1.813, 2.278, 17.908], [10.844, 9.388, 19.596], [6.567, 2.396, 23.403], [8.51, 7.808, 17.597], [1.645, 4.147, 21.593], [1.646, 11.149, 21.592], [8.009, 5.897, 21.877], [8.346, 2.37, 19.78], [2.758, 2.398, 21.881], [9.764, 7.666, 19.282], [0.757, 7.627, 17.761], [8.008, 9.397, 21.877], [4.385, 11.218, 19.323], [3.007, 5.924, 19.476], [8.106, 5.742, 16.145], [4.174, 11.148, 21.397], [5.422, 7.646, 22.98], [6.895, 7.646, 21.59], [4.174, 7.65, 21.396], [8.303, 5.905, 19.594], [8.41, 11.138, 17.78], [1.316, 9.397, 23.404], [6.821, 4.377, 14.221], [3.044, 2.402, 19.753], [9.87, 4.152, 19.272], [5.115, 6.785, 14.723], [9.479, 2.264, 15.016], [1.316, 2.396, 23.404], [3.082, 11.087, 17.814], [6.567, 5.896, 23.402], [8.302, 9.368, 19.722], [10.854, 2.389, 19.445], [5.306, 3.509, 13.583], [10.822, 5.973, 19.568], [8.991, 7.562, 15.485], [2.811, 1.05, 11.372], [2.172, 7.866, 14.297], [7.877, 5.711, 10.916], [0.591, 11.062, 17.717], [1.748, 6.002, 18.054], [8.323, 3.805, 15.506], [10.433, 7.797, 12.673], [7.123, 2.177, 16.101], [7.017, 9.764, 16.11], [5.45, 11.113, 15.649], [4.179, 9.66, 15.403], [5.531, 5.94, 19.506], [1.733, 2.645, 15.949], [4.65, 2.379, 15.056], [7.875, 7.58, 13.88], [8.72, 3.738, 17.628], [6.375, 6.528, 13.286], [3.156, 3.915, 15.672], [8.552, 11.068, 15.568], [6.146, 4.203, 17.83], [2.771, 5.811, 16.394]]}, "run_times": ["melt and quench of 2 cells with the learned potential PET-MAD, 64 runs (168 atoms): 2,033 to 5,583 s each on 4 vCPUs (AMD EPYC, Intel Xeon).", "r²SCAN relaxation, 127 runs (168 atoms): 109 to 1,089 s each on 16 vCPUs (AMD EPYC, Intel Xeon).", "HSE06 single point, 3 runs (168 atoms): 490 to 1,494 s each on 16 vCPUs (AMD EPYC, Intel Xeon)."]}